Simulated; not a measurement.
{"material": "amorphous Si₄₉Y₃₀B₂₁ oxide", "nominal_atomic_percent": {"B": 7.65, "O": 63.57, "Si": 17.85, "Y": 10.93}, "how_its_cells_were_made": "The learned potential PET-MAD-S 1.6 cooled 6 melts of about 99 atoms (starting temperature 3800 to 4400 K) at 100 to 120 K/ps, with its pressure corrected to DFT's, to 45% of their starting temperature, and then to 300 K in a few ps. VASP, in r²SCAN+rVV10 without spin, then relaxed each glass's atoms and volume at 0 K. Springs kept the hot anions from pairing. So fast a quench leaves more disorder than a real glass has, and the composition may really crystallise or unmix.", "cell": "Number 5 of 6. One cell's values scatter about the glass's.", "atoms_in_the_cell": {"B": 8, "O": 63, "Si": 18, "Y": 10}, "structure": {"method": "A learned potential's quench, last relaxed in r²SCAN+rVV10 by our DFT code.", "cubic_cell_side_angstrom": 11.026, "positions_angstrom": {"B": [[7.22, 6.17, 7.97], [10.01, 9.63, 2.93], [3.85, 1.05, 3.36], [5.0, 6.87, 0.1], [3.26, 8.54, 8.06], [10.84, 5.78, 6.69], [6.75, 3.76, 1.17], [5.65, 5.65, 2.21]], "O": [[9.63, 6.51, 3.81], [8.94, 9.49, 3.81], [1.34, 1.46, 0.64], [8.08, 8.96, 10.66], [1.78, 1.51, 5.85], [4.31, 6.63, 9.98], [6.03, 3.23, 5.47], [5.01, 5.72, 5.86], [0.73, 6.37, 5.92], [8.41, 6.3, 8.76], [9.7, 5.19, 6.2], [1.06, 3.99, 10.99], [9.92, 10.5, 1.92], [10.31, 2.94, 1.56], [8.68, 1.2, 8.36], [2.9, 9.31, 9.06], [5.31, 6.4, 3.28], [10.84, 2.45, 7.46], [8.38, 8.43, 6.26], [5.11, 5.83, 0.96], [9.61, 4.07, 3.73], [1.73, 6.42, 10.42], [0.53, 2.09, 3.65], [10.52, 2.01, 10.05], [5.59, 8.1, 0.25], [2.9, 6.92, 4.45], [1.84, 4.05, 5.04], [9.13, 3.82, 8.84], [10.96, 5.68, 8.09], [8.88, 1.61, 3.44], [4.08, 3.16, 7.05], [2.24, 2.14, 8.51], [3.51, 8.09, 2.27], [1.36, 9.31, 6.08], [7.34, 10.58, 5.3], [6.96, 4.97, 7.38], [6.63, 1.16, 9.99], [6.58, 7.33, 7.89], [2.98, 10.96, 3.35], [6.22, 1.72, 7.55], [7.73, 7.2, 1.55], [6.98, 10.23, 8.1], [10.04, 10.49, 6.08], [7.5, 5.3, 4.85], [2.81, 7.17, 7.99], [2.27, 9.99, 0.75], [6.65, 9.74, 1.78], [0.35, 5.96, 1.72], [6.48, 4.56, 2.33], [3.23, 2.25, 3.69], [7.88, 4.04, 0.53], [4.55, 0.83, 5.77], [10.58, 8.93, 8.19], [5.85, 2.74, 0.9], [4.82, 8.77, 4.46], [10.16, 5.67, 10.55], [4.29, 0.65, 11.01], [2.9, 4.76, 8.63], [4.5, 2.87, 9.7], [4.08, 8.94, 7.05], [0.92, 0.1, 7.9], [0.21, 9.05, 3.23], [5.1, 0.8, 2.92]], "Si": [[7.11, 0.76, 8.48], [2.91, 6.26, 9.34], [1.17, 1.6, 7.35], [8.75, 9.75, 5.42], [7.14, 8.51, 0.82], [0.2, 9.82, 7.05], [1.86, 2.56, 4.54], [5.34, 1.84, 10.68], [0.28, 2.6, 0.32], [9.67, 5.31, 9.02], [4.17, 7.53, 3.61], [3.48, 3.23, 8.54], [5.23, 2.14, 6.37], [6.31, 4.81, 5.86], [10.04, 2.61, 3.15], [0.66, 5.54, 0.2], [9.74, 2.35, 8.68], [9.09, 5.31, 4.72]], "Y": [[6.14, 8.86, 6.35], [8.5, 8.65, 8.64], [2.33, 0.07, 10.04], [1.05, 10.91, 2.16], [3.2, 10.15, 5.44], [8.97, 5.55, 1.69], [7.3, 0.22, 3.2], [0.77, 7.03, 3.72], [2.91, 5.58, 6.16], [4.36, 9.93, 1.56]]}}, "density": {"method": "The volume that VASP's r²SCAN+rVV10 gave after the learned potential's quench.", "known_error": "It was 4% from the measured density (root mean square) in 45 oxide glasses and dense films.", "g_per_cm3": 3.08}, "thermal_conductivity": {"method": "Calculated by the harmonic theory of Allen and Feldman, in r²SCAN+rVV10 without spin, by our plane-wave PAW DFT code. That relaxed the cell's atoms again at its volume, to 0.003 eV/Å, and found its force constants by perturbation theory, at 500 eV and Γ. They were interpolated to 4×4×4 wavevectors, with the long-ranged forces of the Born charges. A mode's diffusivity sums its couplings to the others by the heat flux, and we gave that sum's delta function a Gaussian's standard deviation of 1.4 meV, which is four spacings of the lower half of the modes. The modes have Bose–Einstein statistics, and the structure is frozen at every temperature. Anharmonicity, the long free paths of sound waves, any electrons' heat and a film's interfaces are left out.", "known_error": "It usually reads low, and it failed its check on films. For about 55 bulk oxide glasses at room temperature, it gave a median 0.8 of the measured value, and 0.65 to 1.1 for eight in ten. About a quarter of those were measured as diffusivities, which we multiplied by our own heat capacities. For 19 oxide and nitride films the median was 0.8 too, but that range was 0.5 to 1.6, and it predicted the changes between one laboratory's films no better than assuming none. In–Zn and In–Ga–Zn oxides read 0.45 to 0.75, and no oxide of Hf or Zr could be checked. Other temperatures are nearly unchecked, and the cold values can be much lower still, as Si₃N₄'s was at 100 K.", "at_300_k_w_per_m_k": 0.67, "along_x_y_and_z_at_300_k_w_per_m_k": [0.739, 0.617, 0.654], "by_temperature_w_per_m_k": {"100 K": 0.38, "150 K": 0.495, "200 K": 0.573, "250 K": 0.628, "300 K": 0.67, "400 K": 0.728, "500 K": 0.766, "600 K": 0.791}}, "dielectric_response": {"method": "Perturbation theory in r²SCAN+rVV10 by our DFT code, on a shifted 2×2×2 mesh, with the ions' part from the harmonic modes at Γ. One soft mode can dominate that part in a cell.", "known_error": "These weren't themselves checked against measurements. In 356 oxide cells both constants were a median 2% above those of a method in VASP, whose static constant erred by about 25% against measured oxides. That one was 1.6 to 1.8 times too high for five of nine films with much La or Zr, and only 0.4 to 0.6 of the four highest measured constants, those of Nb₂O₅, SrTa₂O₆, LaLuO₃ and a bismuth borate.", "electronic_dielectric_constant": 2.65, "static_dielectric_constant": 7.33, "mean_born_charges_e": {"B": 2.23, "O": -1.79, "Si": 3.31, "Y": 3.56}}, "run_times": ["r²SCAN+rVV10 relaxation, perturbation theory with a field and Allen–Feldman sums in our DFT code (99 atoms): 427 s on 16 vCPUs (AMD EPYC)."]}